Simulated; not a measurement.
{"material": "amorphous Ge₃₁Sb₁₆Se₅₃", "nominal_atomic_percent": {"Ge": 31.0, "Sb": 16.0, "Se": 53.0}, "how_its_cells_were_made": "A learned potential (a NEP) cooled 6 melts of about 100 atoms (starting temperature 1200 K) at 0.7 K/ps, under 0.3 GPa, and another, PET-MAD, annealed them. VASP, in r²SCAN+rVV10 without spin, then relaxed each glass's atoms and volume at 0 K. The melts were cooled under a load, which was chosen to bring six trial glasses near their measured densities. So fast a quench leaves more disorder than a real glass has, and the composition may really crystallise or unmix.", "cell": "Number 4 of 6. One cell's values scatter about the glass's.", "atoms_in_the_cell": {"Ge": 31, "Sb": 16, "Se": 53}, "structure": {"method": "A learned potential's quench, last relaxed in r²SCAN+rVV10 by our DFT code.", "cubic_cell_side_angstrom": 14.159, "positions_angstrom": {"Ge": [[12.04, 12.14, 11.92], [1.92, 10.02, 9.49], [6.93, 13.85, 7.28], [8.88, 11.67, 1.88], [8.22, 9.08, 4.88], [0.38, 11.66, 11.58], [1.36, 12.11, 13.88], [12.97, 7.77, 11.26], [10.76, 0.82, 6.43], [13.56, 2.74, 4.45], [3.47, 0.84, 1.46], [3.24, 4.7, 6.8], [8.74, 7.99, 11.99], [13.33, 12.51, 7.94], [7.75, 12.37, 4.01], [12.87, 9.63, 0.29], [9.14, 3.83, 0.13], [6.17, 6.48, 13.38], [2.9, 4.24, 13.96], [5.67, 0.44, 11.0], [2.59, 1.33, 11.66], [4.94, 11.29, 10.8], [8.73, 6.87, 1.67], [13.09, 8.69, 8.08], [5.05, 11.38, 7.53], [2.74, 1.61, 5.28], [5.07, 1.68, 8.04], [3.49, 5.34, 2.95], [12.17, 4.39, 1.86], [4.52, 4.0, 10.68], [2.29, 12.68, 3.65]], "Sb": [[12.69, 5.78, 13.74], [4.22, 8.18, 4.94], [1.99, 9.16, 1.9], [11.03, 12.09, 9.36], [8.78, 13.84, 13.31], [8.51, 2.11, 9.71], [12.15, 3.55, 11.73], [11.64, 11.49, 4.72], [14.11, 0.87, 8.7], [8.16, 6.37, 5.26], [9.29, 12.4, 6.23], [4.83, 12.88, 2.36], [10.37, 1.25, 3.01], [9.9, 6.83, 7.64], [10.72, 4.14, 8.49], [5.22, 7.86, 9.3]], "Se": [[11.09, 12.87, 2.47], [3.48, 5.92, 9.52], [11.3, 0.09, 12.88], [13.3, 5.13, 3.8], [10.08, 6.5, 13.7], [8.3, 1.68, 6.82], [6.44, 3.59, 8.91], [7.47, 1.79, 12.32], [3.5, 9.13, 7.66], [7.18, 8.57, 13.95], [4.6, 2.6, 0.27], [9.85, 4.48, 2.51], [11.44, 0.73, 8.94], [4.35, 7.69, 2.28], [3.34, 10.93, 0.41], [12.37, 2.0, 1.51], [9.77, 9.65, 3.11], [7.71, 13.72, 9.73], [6.71, 10.64, 9.38], [0.32, 9.17, 12.68], [14.07, 11.34, 1.52], [13.06, 13.51, 5.69], [3.88, 9.21, 11.33], [8.43, 1.24, 1.25], [6.3, 10.41, 4.38], [0.59, 7.61, 9.44], [3.83, 6.38, 13.26], [2.27, 6.38, 4.94], [1.53, 3.57, 12.17], [13.15, 4.42, 9.41], [0.29, 0.35, 11.17], [1.58, 0.32, 0.04], [6.28, 0.06, 4.18], [2.25, 10.2, 4.29], [5.46, 12.7, 12.62], [7.0, 5.0, 0.93], [12.68, 7.99, 1.86], [10.94, 10.41, 13.25], [4.77, 2.77, 5.7], [3.02, 2.53, 9.2], [0.23, 10.46, 7.14], [12.13, 7.34, 6.38], [11.52, 9.33, 9.74], [9.92, 4.68, 11.02], [11.51, 3.07, 5.87], [8.92, 9.94, 6.97], [7.08, 6.19, 11.25], [5.94, 6.37, 6.55], [1.99, 1.87, 3.06], [3.6, 12.55, 9.3], [1.46, 5.0, 1.47], [2.76, 13.53, 5.98], [1.15, 3.06, 6.33]]}}, "density": {"method": "The volume that VASP's r²SCAN+rVV10 gave after the learned potential's quench.", "known_error": "It was about 4% under the measured density in 32 chalcogenide glasses and films.", "g_per_cm3": 4.91}, "thermal_conductivity": {"method": "Calculated by the harmonic theory of Allen and Feldman, in r²SCAN+rVV10 without spin, by our plane-wave PAW DFT code. That relaxed the cell's atoms again at its volume, to 0.003 eV/Å, and found its force constants by perturbation theory, at 300 eV and Γ. They were interpolated to 4×4×4 wavevectors, with the long-ranged forces of the Born charges. A mode's diffusivity sums its couplings to the others by the heat flux, and we gave that sum's delta function a Gaussian's standard deviation of 0.38 meV, which is four spacings of the lower half of the modes. The modes have Bose–Einstein statistics, and the structure is frozen at every temperature. Anharmonicity, the long free paths of sound waves, any electrons' heat and a film's interfaces are left out.", "known_error": "It usually reads low, and it failed its check on changes. For about 35 chalcogenide glasses and films at room temperature, it gave a median of about 0.75 of the measured value, and 0.6 to 1.15 for eight in ten. Most bulk selenides read about 0.7, as did Ge₂Sb₂Te₅, the best-measured film, while one laboratory's films and two Te-rich glasses mostly read high. It followed the changes among bulk Ge–Ga–Se glasses, but among like tellurides it did worse than assuming none. Other temperatures are unchecked, and many such glasses soften or crystallise below 600 K.", "cautions": ["Some of these results are doubtful; see the notes after them."], "at_300_k_w_per_m_k": 0.191, "along_x_y_and_z_at_300_k_w_per_m_k": [0.169, 0.21, 0.194], "by_temperature_w_per_m_k": {"100 K": 0.172, "150 K": 0.183, "200 K": 0.187, "250 K": 0.19, "300 K": 0.191, "400 K": 0.192, "500 K": 0.193, "600 K": 0.193}, "notes_on_the_results": {"cautions": ["In this cell, some interpolated modes away from Γ are imaginary, and are left out."]}}, "dielectric_response": {"method": "Perturbation theory in r²SCAN+rVV10 by our DFT code, on one shifted k-point, with the ions' part from the harmonic modes at Γ. One soft mode can dominate that part in a cell.", "known_error": "These weren't checked against measurements, and defect levels in a quenched cell's gap can inflate them. In 99 chalcogenide cells the electronic constant was a median 6% above that of a method in VASP, and the static one 9%.", "electronic_dielectric_constant": 11.4, "static_dielectric_constant": 30.3, "mean_born_charges_e": {"Ge": 2.28, "Sb": 2.53, "Se": -2.1}}, "run_times": ["r²SCAN+rVV10 relaxation, perturbation theory with a field and Allen–Feldman sums in our DFT code (100 atoms): 1,122 s on 16 vCPUs (AMD EPYC)."]}